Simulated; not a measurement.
{"formula": "CsBr3", "space_group": "Pnma", "property": "Seebeck coefficient against doping and temperature", "of": {"carriers": "electrons"}, "method": {"name": "Boltzmann equation at a constant relaxation time, on r²SCAN's bands with spin–orbit coupling and without rVV10", "program": "The DFT code and BoltzTraP2 26.3.1", "known_error": "In our only tests with gaps over 1 eV in r²SCAN, on three oxides and TiCoSb, whose gaps reach 2.2 eV, it fell short of all 14 measured coefficients, typically by a third. Our checks add no k-points between the lines that a note describes, so a value can occasionally be off by several times what they show, above all where many bands cross near an edge, as in a supercell."}, "notes": ["Each mass is that of one parabolic band with as many electrons and the same conductivity or Seebeck coefficient.", "The values without an axis are for grains of all orientations side by side.", "While one sign of carrier conducts, the coefficient depends on how the relaxation time changes with energy, and not on its length. The second set of values has scattering in proportion to the density of states, which in doped crystals missed measurements by more, nearly always falling short, and sometimes had the wrong sign.", "Doping only moves the Fermi level in the static crystal's bands, which is crude at 10²¹ per cm³. Phonon drag and polarons are left out, and whether the crystal can be so doped or so heated isn't calculated.", "The remaining notes are on the crystal's structure and ground state.", "The gap of a halide in r²SCAN+rVV10 is typically 25 to 35% too narrow, by our tests."], "caution": "Some of these results are doubtful; see the notes after them.", "values": {"net_doping_per_cm3": [1e+18, 1e+19, 1e+20, 1e+21], "seebeck_coefficient_microvolt_per_K": {"300 K": [-753, -555, -357, -163], "600 K": [-796, -597, -398, -197], "900 K": [-807, -609, -410, -207]}, "seebeck_coefficient_with_scattering_by_density_of_states_microvolt_per_K": {"300 K": [-695, -496, -300, -117], "600 K": [-775, -576, -378, -181], "900 K": [-800, -601, -403, -202]}, "seebeck_coefficient_by_axis_microvolt_per_K": {"a": {"300 K": [-757, -559, -361, -166], "600 K": [-796, -598, -399, -197], "900 K": [-807, -609, -410, -206]}, "b": {"300 K": [-738, -539, -342, -148], "600 K": [-790, -591, -393, -192], "900 K": [-804, -606, -407, -205]}, "c": {"300 K": [-748, -550, -352, -158], "600 K": [-795, -597, -398, -197], "900 K": [-808, -609, -410, -208]}}, "conductivity_over_relaxation_time_1e18_per_ohm_m_s": {"300 K": [0.0024, 0.024, 0.24, 2.0], "600 K": [0.0013, 0.013, 0.12, 1.1], "900 K": [0.00084, 0.0084, 0.084, 0.77]}, "conductivity_over_relaxation_time_by_axis_1e18_per_ohm_m_s": {"a": {"300 K": [0.0046, 0.046, 0.45, 3.9], "600 K": [0.0024, 0.024, 0.24, 2.2], "900 K": [0.0016, 0.016, 0.16, 1.5]}, "b": {"300 K": [0.00061, 0.0061, 0.059, 0.47], "600 K": [0.00029, 0.0029, 0.028, 0.25], "900 K": [0.00019, 0.0019, 0.019, 0.17]}, "c": {"300 K": [0.0021, 0.02, 0.2, 1.6], "600 K": [0.001, 0.01, 0.1, 0.92], "900 K": [0.0007, 0.007, 0.069, 0.63]}}, "fermi_level_above_the_conduction_band_bottom_eV": {"300 K": [-0.18, -0.12, -0.06, 0.01], "600 K": [-0.41, -0.29, -0.17, -0.05], "900 K": [-0.65, -0.47, -0.29, -0.11]}, "conductivity_mass_in_electron_masses": {"300 K": [12, 12, 12, 14], "600 K": [22, 23, 23, 25], "900 K": [33, 33, 34, 37]}, "seebeck_mass_in_electron_masses": {"300 K": [7.5, 7.5, 7.4, 6.9], "600 K": [5.2, 5.2, 5.1, 4.7], "900 K": [3.8, 3.8, 3.7, 3.4]}, "highest_power_factor_over_relaxation_time_1e10_W_per_m_K2_s": {"300 K": 5.5, "600 K": 4.3, "900 K": 3.3}, "doping_at_that_power_factor_per_cm3": {"300 K": 7e+20, "600 K": 1e+21, "900 K": 1e+21}, "seebeck_coefficient_at_that_power_factor_microvolt_per_K": {"300 K": -192, "600 K": -200, "900 K": -207}, "gap_of_these_bands_eV": 2.36}, "structure": {"cell": {"a": 9.818, "b": 6.451, "c": 9.57}, "sites": [["Cs", "4c", 0.1837, 0.25, 0.0406], ["Br", "4c", 0.1206, 0.25, 0.5604], ["Br", "4c", 0.3237, 0.25, 0.3778], ["Br", "4c", 0.4361, 0.25, 0.7593]], "relaxed_in": "r²SCAN+rVV10", "starting_structure": "a calculated one from the Materials Project"}, "ground_state": {"method": "r²SCAN+rVV10", "program": "dft", "energy_above_hull_meV_per_atom": 0, "magnetic_order": "none"}, "notes_on_the_results": {"notes": ["The electrons are so heavy that they may hop rather than move in bands, which the calculation assumes.", "The bands have a gap of 2.36 eV, against a gap of 2.44 eV without spin–orbit coupling.", "Within 0.3 eV of their bottom, the conduction bands have minima at the zone-boundary point k = (0, 0, 0.5) (one valley, shared by 2 bands), at the zone-boundary point k = (0.5, 0, 0) (one valley, shared by 2 bands, 0.07 eV higher) and at the zone-boundary point k = (0, 0, 0.5) (one valley, 0.11 eV higher). Here k is in the reciprocal axes of the conventional cell. Valleys with a barrier of under 15 meV between them count as one. Where two bands cross, the interpolation can make the crossing look like a valley.", "The sums count the calculated bands' states within 1.2 eV of the band edges, with BoltzTraP2's limit on the Fermi function's argument (fd._FD_XMAX) set to 60. For the second set, our script finds the mean squared velocity at each energy in bins of 0.005 meV, on up to eight randomly shifted k-meshes.", "BoltzTraP2 interpolated the bands from 224 k-points that symmetry leaves distinct, and misses further points near the edges by about 1 meV. The crystal's lattice planes lie up to 9.8 Å apart, so each k-point near a band edge was put on a line of 12 across the zone, at right angles to those planes. As a check, the sums were repeated with lines of half as many, and with a Fourier series that is smoother from one line to the next, each time with other random shifts. That changes the given tables of Seebeck coefficients and conductivities by 3% or less, with a coefficient's size taken as at least 86 μV/K and at most 500.", "The highest power factor is sought among the dopings of 10¹⁷ to 10²¹ per cm³ that give the coefficient the carriers' own sign, and leave the Fermi level within 0.5 eV of the gap. At 900 K it is still rising at one of those limits."]}, "run_times": {"this_property": ["r²SCAN single point, 2 runs (16 atoms): 16 s (16 k-points) and 19 s (72 k-points) on 4 vCPUs (AMD EPYC).", "r²SCAN single point with band energies, 2 runs (16 atoms, 16 k-points): 8 s (bands at 27 k-points) and 10 s (bands at 55 k-points) on 16 vCPUs (AMD EPYC).", "r²SCAN single point with band energies (16 atoms, 16 k-points, bands at 14 k-points): 25 s on 4 vCPUs (AMD EPYC).", "r²SCAN+SOC single point with band energies, 2 runs (16 atoms, 16 k-points): 29 s (bands at 20 k-points) and 1.7 min (bands at 81 k-points) on 16 vCPUs (Intel Xeon).", "r²SCAN+SOC single point with band energies (16 atoms, 16 k-points, bands at 165 k-points): 3.9 min on 16 vCPUs (Intel Xeon).", "BoltzTraP2, band interpolation and Boltzmann transport, 3 runs (16 atoms, 20 bands): from 12 s (116 irreducible k-points) to 18 s (224 irreducible k-points) on 4 vCPUs (AMD EPYC), summing to 46 s.", "BoltzTraP2, band interpolation and search for valleys (16 atoms, 20 bands, 65 irreducible k-points): 1 s on 4 vCPUs (AMD EPYC).", "Together these used 1.8 vCPU-hours."]}}